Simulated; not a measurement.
{"formula": "Mg2NbN3", "space_group": "Cmc2_1", "property": "spontaneous polarisation and its reversal", "method": {"name": "r²SCAN, by the Berry phase along a path from a relaxed non-polar structure, at 0 K", "program": "The DFT code, with our own scripts for that structure, the path, the branch and the barrier", "known_error": "In our tests on 22 ferroelectric phases, the polarisation at 0 K was typically 28% from the one measured at finite temperature and usually too high, by half or more in all five with barriers under 5 meV per atom. At worst it was 6.6 times the measured one in SrBi₂Ta₂O₉ and 3.5 times in Sn₂P₂S₆, or 1.9 and 2.3 times other published values, which we took up only after seeing those misses. No measurement tests the barrier or the field."}, "notes": ["The polarisation is the change from the reference, a non-polar structure halfway to the reversed crystal, on the one branch that the Berry phase follows over 7 points of a path from there to the crystal, which are interpolated and not relaxed. It is the charge that this route carries, and one that moves other atoms, or turns whole molecules, can give another size or the opposite sign.", "The reference was relaxed with its symmetry held, and is given with its own axes, origin and order of sites.", "The shifts of the crystal's sites run from the reference to the crystal, and are measured from the mean of the N atoms.", "The ideal field comes from the path's steepest slope of the energy against the polarisation, with the whole crystal turning over at once. Real crystals switch at far lower fields, by moving the walls between domains, if they don't break down first.", "The search went on to far references, which take a large shear, or a shift of over 1.2 Å for some atom or 0.56 Å as a root mean square.", "Of four far references that were found, DFT was given only the nearest two.", "References were sought only in the crystal's primitive cell. An antipolar order that needs a larger cell wasn't tried, and could lie far lower, even below the crystal.", "The remaining notes are on the crystal's structure and ground state.", "The gap in r²SCAN is typically 20 to 30% too narrow, by our tests."], "caution": "Some of these results are doubtful; see the notes after them.", "structure": {"cell": {"a": 10.131, "b": 5.967, "c": 5.22}, "sites": [["Mg", "8b", 0.1691, 0.1619, 0], ["Nb", "4a", 0, 0.331, 0.5001], ["N", "4a", 0, 0.3486, 0.8813], ["N", "8b", 0.1558, 0.1753, 0.403]], "relaxed_in": "r²SCAN", "starting_structure": "a calculated one from the Materials Project"}, "values": {"spontaneous_polarisation_μC_per_cm2": 97.5, "switching_barrier_upper_bound_meV_per_atom": 33.2, "polar_well_depth_upper_bound_meV_per_atom": -28.2, "ideal_switching_field_upper_bound_MV_per_cm": 8.4, "its_components_along_the_axes_μC_per_cm2": {"c": 97.5}, "quanta_between_branches_μC_per_cm2": {"c": 53.0}, "shifts_along_the_polarisation_Å": {"Mg": 0.54, "Nb": 0.54, "N1": -0.08, "N2": 0.04}, "reference_band_gap_eV": 1.96, "reference_energy_above_the_crystal_meV_per_atom": -28.2, "reference_structure": {"space_group": "Cmcm", "cell": {"a": 10.584, "b": 6.388, "c": 4.347}, "sites": [["Mg", "8g", 0.171, 0.1594, 0.25], ["Nb", "4c", 0, 0.6745, 0.25], ["N", "4c", 0, 0.3539, 0.25], ["N", "8g", 0.1558, 0.8285, 0.25]]}}, "ground_state": {"method": "r²SCAN", "program": "dft", "energy_above_hull_meV_per_atom": 44, "magnetic_order": "none"}, "notes_on_the_results": {"notes": ["Barrier to reversal: at most 33.2 meV per atom, which is the rise out of the reference, since that lies lower. The crystal needs only 5.1 meV per atom, or less, to fall into it, over a hump at 26% of the way. The points between the two are interpolated and not relaxed, and another route could be easier.", "The path has a gap at every point that was calculated.", "A far one, in space group P2/m, lies 832 meV per atom above the crystal. It gives no polarisation, since it has no gap, or one under 0.15 eV, in r²SCAN (whose gaps are usually too narrow).", "The reference lies below the crystal, so the crystal is at best metastable.", "The remaining notes are on the crystal's structure and ground state.", "The crystal lies 44 meV per atom above another structure of this formula, one from the Materials Project in space group C2/c."]}, "run_times": {"this_property": ["r²SCAN relaxation, 2 runs (12 atoms, 72 k-points): 6 s (2 steps) and 17 s (9 steps) on 4 vCPUs (AMD EPYC).", "r²SCAN relaxation, 5 runs (12 atoms): from 9 s (64 k-points, 11 steps) to 18 s (588 k-points, 2 steps) on 16 vCPUs (AMD EPYC), summing to 69 s.", "r²SCAN single point, 2 runs (12 atoms): 11 s (288 k-points) and 15 s (294 k-points) on 4 vCPUs (AMD EPYC).", "r²SCAN single point with band energies, 2 runs (12 atoms, 72 k-points): 9 s (bands at 11 k-points) and 13 s (bands at 85 k-points) on 4 vCPUs.", "r²SCAN single point with Berry-phase polarisation, 7 runs (12 atoms, 288 k-points): 14 to 20 s each on 4 vCPUs (AMD EPYC), summing to 2.0 min.", "The learned potential PET-OMat, screening of polarisation-switching paths (12 atoms, 4 paths): 21 s on 4 vCPUs (AMD EPYC).", "Together these used 32 vCPU-minutes."]}}